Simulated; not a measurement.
{"formula": "Fe3Si", "space_group": "Immm", "property": "optical response and colour of a metal", "method": {"name": "r²SCAN", "program": "dft", "known_error": "In our tests on 21 metals, its reflectance near 633 nm missed the measured one by 4 percentage points in the median, but by 19 to 28 in copper, TiN and AuAl₂, and in an earlier test by 38 in VN."}, "notes": ["The spectrum is that of independent particles, without local fields or spin–orbit coupling. The free electrons' damping isn't calculated, but taken as 0.1 eV. The transitions between bands are smeared by 0.1 eV, and their lifetimes, which would smooth peaks and dips, are left out.", "A reflectance is a flat surface's at normal incidence, and the colour is that of its mirror reflection in daylight. They and ε are means over polarisations. The film is free-standing and has that mean ε, and the sunlight is AM1.5G. The sphere is far smaller than the wavelength, and a value for a range is a mean over photon energy.", "These are the figures of the magnetic order that is given, and can change much with that order. The plasma energy and colour can be far off if the moments are false.", "The lowest plasmon is taken as the first energy at which ε₁ rises through zero with an ε₂ under 2, or under 5 if that zero is sharp. The strongest peak of energy loss can lie far higher. Over 8 eV ε₁ often grazes zero, so the plasmon can be many eV wide, and another zero could have counted. Its energy hasn't been tested against measurement.", "The remaining notes are on the crystal's structure and ground state.", "r²SCAN puts the magnetic metals Cr, Fe and Co too low in energy beside many of their compounds, so one that has been made can seem unstable, most of all where that element is among its competing phases.", "r²SCAN can give a metal moments that are too large, or that the real one lacks, and can choose the wrong order."], "caution": "The crystal's structure or ground state is in some doubt; see the notes after the results.", "values": {"unscreened_plasma_energy_of_free_electrons_eV": 5.48, "least_unscreened_plasma_energy_over_polarisations_eV": 5.14, "polarisation_of_plasmon_and_onset": "none, as they are those of the mean ε", "lowest_plasmon_eV": 19.74, "interband_onset_eV": null, "reflectance_percent": {"450 nm": 51, "550 nm": 54, "633 nm": 56, "650 nm": 57}, "permittivity_at_633_nm": {"ε1": -2.5, "ε2": 20}, "interband_ε2": {"0.5 eV": 52, "0.75 eV": 33, "1 eV": 28, "1.25 eV": 24, "1.5 eV": 22, "2 eV": 19, "3 eV": 12, "5 eV": 7.6}, "plasmonic_quality_−ε1/ε2_at_633_nm": 0.12, "colour_CIELAB": {"L*": 79, "a*": 0, "b*": 4, "C*": 4}, "sunlight_absorbed_by_an_opaque_piece_percent": 39, "daylight_through_a_10_nm_film_percent": 24, "width_of_hyperbolic_range_eV": 0.0, "absorption_of_a_small_sphere_in_water_um2_per_um3": {"400 to 700 nm": 17, "700 to 1350 nm": 5.7}, "mean_interband_ε2_from_800_to_2500_nm": 30}, "structure": {"cell": {"a": 3.056, "b": 3.916, "c": 7.661}, "sites": [["Fe", "2a", 0, 0, 0], ["Fe", "4j", 0.5, 0, 0.2482], ["Si", "2c", 0.5, 0.5, 0]], "relaxed_in": "r²SCAN", "starting_structure": "a calculated one from the Alexandria database"}, "ground_state": {"method": "r²SCAN", "program": "dft", "energy_above_hull_meV_per_atom": 33, "magnetic_order": "ferromagnetic"}, "notes_on_the_results": {"notes": ["The free electrons' plasma energy is 5.48 eV (5.1 along a, 5.6 along b and 5.6 along c). The mean ε₁ first rises through zero at 3.41 eV, but with an ε₂ of 12 that is too damped to count as a plasmon. The lowest zero that is sharp, or has little loss, is the plasmon at 19.74 eV.", "The mean ε₂ of the transitions between bands is already over 1 at 0.3 eV, the lowest energy that is looked at, so no onset is given. A clear window, in which it stays under 1 just above the plasmon, is looked for only where the plasmon lies under 5 eV.", "At 633 nm, depending on the polarisation, it reflects 53% along a, 57% along b and 59% along c, a contrast of 5 points by the unrounded values.", "The absorption of a small sphere of it in water has no strong, clear peak between 0.5 and 5 eV, but rises to 61 μm² per μm³ by 5 eV. The sphere's plasmon needs ε₁ near −3.5 and a small ε₂.", "From 2.81 eV to 3.76 eV, ε₁ is negative for one polarisation and positive for another, and that is the widest of several such stretches. But to count as hyperbolic it has to be larger in size than ε₂ in both, and no such range is 0.05 eV wide. Within that stretch it comes nearest at 3.04 eV, where ε is −0.99 + 13i along a, 1.6 + 12i along b and −1.5 + 11i along c.", "The remaining notes are on the crystal's structure and ground state.", "The crystal lies 33 meV per atom above another structure of this formula, one from our own calculations in space group Pm-3n.", "Another structure of this formula, a measured one (COD 9015475) in space group Fm-3m, lies 18 meV per atom below the crystal."]}, "run_times": {"this_property": ["r²SCAN single point with independent-particle optics (4 atoms, 4,320 k-points, 2,160-point k-mesh for the optics, 62 bands, k·p interpolation between the k-points, spin-polarised): 60 s on 16 vCPUs (Intel Xeon)."]}}